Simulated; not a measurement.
{"formula": "K2H(BH4)", "space_group": "Imm2", "property": "band gap", "method": {"name": "HSE06, without phonons or spin–orbit coupling, but for the values that name the coupling", "program": "dft", "known_error": "In our tests on crystals other than halides to which it gave 4 to 6 eV, HSE06 missed 14 measured band gaps by 0.4 eV on average, nearly always too narrow, and 28 edges of absorption by as much, either way."}, "notes": ["Coordinates of k are in the reciprocal axes of the conventional cell."], "structure": {"cell": {"a": 4.769, "b": 7.631, "c": 6.149}, "sites": [["K", "4d", 0, 0.2272, 0], ["B", "2a", 0, 0, 0.4326], ["H", "2b", 0, 0.5, 0.3648], ["H", "4c", 0.2089, 0, 0.3159], ["H", "4d", 0, 0.1306, 0.5459]], "relaxed_in": "r²SCAN", "starting_structure": "a calculated one from the Alexandria database"}, "values": {"band_gap_eV": 4.9, "gap_type": "direct", "valence_top_at": "zone-boundary point k = (0, 0.5, 0.5)", "conduction_bottom_at": "zone-boundary point k = (0, 0.5, 0.5)", "least_direct_gap_eV": 4.9, "band_gap_with_spin_orbit_eV": 4.9}, "ground_state": {"method": "r²SCAN", "program": "dft", "energy_above_hull_meV_per_atom": 54, "band_gap_eV": 4.28, "magnetic_order": "none"}, "notes_on_the_results": {"notes": ["Spin–orbit coupling doesn't change the gap in r²SCAN on this structure, and so is taken not to change HSE06's."]}, "run_times": {"this_property": ["HSE06 single point with band energies (8 atoms, 45 k-points, bands at 8 k-points): 8 s on 16 vCPUs (Intel Xeon).", "r²SCAN+SOC single point with band energies (8 atoms, 75 k-points, with a search for the band edges over many further k-points): 11 s on 16 vCPUs (Intel Xeon).", "Together these used 5.1 vCPU-minutes.", "Of these, the runs added for a study of the band edges with spin–orbit coupling (methods run: r²SCAN+SOC) used 2.9 vCPU-minutes.", "A calculation may also rest on runs that weren't added for it."]}}